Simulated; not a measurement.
{"material": "NaTaO₃/K₀.₅Ag₀.₅NbO₃ on K₀.₅Ag₀.₅NbO₃(001)", "family": "junctions of perovskite oxides", "design": {"substrate": "K0.5Ag0.5NbO3", "face": "001", "first": "NaTaO3", "second": "K0.5Ag0.5NbO3"}, "junction": "NaTaO₃/K₀.₅Ag₀.₅NbO₃ on K₀.₅Ag₀.₅NbO₃(001)", "structure": "perovskite", "substrate": "K₀.₅Ag₀.₅NbO₃", "face": "(001)", "method": {"program": "dft", "version": "0.2.0 for most permittivities and relaxations of superlattices", "settings": "PAW at 520 eV. Each layer is relaxed in r²SCAN as a strained bulk crystal. Its band edges are those of a dielectric-dependent hybrid, which is PBE0 with its share of exact exchange set once to the inverse of the layer's electronic permittivity in r²SCAN. r²SCAN adds the shifts from a finer k-mesh and from spin–orbit coupling. The potentials at the atoms of an r²SCAN superlattice line up the two layers, whose middles are held while the interfaces relax, and the barriers are the mean of its two interfaces'."}, "check_against_measurements": {"summary": "The barrier for holes was compared with five measured junctions (Schafranek et al., 2011; Treske et al., 2015; Baniecki et al., 2017; Kim et al., 2019; Hoffmann et al., 2026), which are too few for a verdict. Two of the five are photoemission values that their authors think 0.3 and 0.4 eV too small, and two more junctions were left out since laboratories disagree. Its mean error was 0.58 eV in a value, more than the measured values' mean size of 0.34 eV, and 0.43 eV in a change between two junctions, which beats predicting no change (0.73 eV) only through one of the five. Two barriers calculated as 1.1 eV were measured as 0.16 and 0.30 eV, and one calculated as −0.54 eV as 0.15 eV. HSE06, which hadn't been chosen beforehand, did better on the same five, with 0.37 eV in a value and 0.16 eV in a change. The barrier for electrons did worse than predicting no change, with a mean error of 1.2 eV on six junctions, whose values were derived from valence offsets and gaps, or from tunnelling fits that their authors call underestimates (Kim et al., 2017 and 2019; Cho et al., 2021). Alloys and the gaps are unchecked.", "properties": {"barrier for holes": {"bar": "missed, with too few cases, an error in a change of 0.43 eV, against a bar of 0.35 and 0.73 for predicting no change, and an error in a value of 0.58 eV, against a bar of 0.17", "least_change_taken_as_resolved": "0.75 eV"}}, "failed": {"barrier for electrons": "an error in a change of 0.83 eV, against a bar of 0.13 and 0.27 for predicting no change"}}, "warnings": "An alloy is one small ordered cell, the interfaces are undoped, and the atoms don't vibrate. Whether a layer could be grown, or would relax its strain, separate or take another structure, is untested. Each bulk layer keeps a centre of inversion, so a ferroelectric is calculated unpolarised. The superlattice's free planes can polarise. In five junctions with a titanate, barring their moves in the plane changed the r²SCAN line-up by up to 0.05 eV. Relaxed in the DFT code's r²SCAN, eleven alloys' lattice constants lay from 0.1% below to 0.8% above the interpolated ones, so an alloy's strains can be out by that much. Two B cations in equal amounts are in rock-salt order, whose gap may be far from a random alloy's. The layers share an AO plane at one interface and a BO₂ plane at the other, and the barriers are the mean of the two. Those planes leave no charge even where the cations' valences differ, so any electron gas is left out.", "definitions": "The barrier for electrons is the second layer's conduction edge less the first's, and that for holes is the first's valence edge less the second's. Of the four methods, the last is the result, and the only one that the check against measurements speaks of. The substrate only sets the lattice in the plane. Strain is positive under tension, against a lattice that in an alloy is interpolated linearly between calculated ones.", "barriers_from_the_first_layer_into_the_second_eV": {"r²SCAN": {"electrons": -0.839, "holes": -0.204}, "HSE06": {"electrons": -0.935, "holes": -0.178}, "dielectric-dependent hybrid": {"electrons": -1.048, "holes": -0.461}, "that hybrid with spin–orbit coupling": {"electrons": -0.942, "holes": -0.481}}, "calculated_alignment": "straddling (type I)", "layers": [{"material": "NaTaO₃", "is_an_ordered_model_of_an_alloy": false, "strains_along_the_cell_vectors_in_the_plane_percent": [2.06, 2.06], "principal_strains_in_the_plane_percent": [2.06, 2.06], "strain_along_the_growth_percent": -0.46, "mean_bonds_A": {"Ta–O": 1.992}, "mean_B_O_B_angles_degrees": {"in the plane": 163.5, "across the plane": 157.0}, "electronic_permittivity_r2scan": 4.76, "share_of_exact_exchange": 0.21, "orbitals_of_the_edges_r2scan": {"valence": {"O 2p": 0.999}, "conduction": {"O 2p": 0.023, "Ta 5d": 0.973}}, "gap_eV": {"r²SCAN": 2.906, "HSE06": 3.869, "dielectric-dependent hybrid": 4.266, "that hybrid with spin–orbit coupling": 4.155}, "structure_before_relaxing_A": {"symbols": ["O", "O", "O", "O", "O", "O", "O", "O", "O", "O", "O", "O", "Ta", "Ta", "Ta", "Ta", "Na", "Na", "Na", "Na"], "cell": [[5.603, 0.0, 0.0], [0.0, 5.603, 0.0], [0.0, 0.0, 7.670656]], "positions": [[1.260675, 1.540825, -0.191742], [4.062175, 1.260675, 0.191742], [1.540825, 4.342325, -0.191742], [4.342325, 4.062175, 0.191742], [0.280185, 0.0, 1.917664], [2.521315, 2.8015, 1.917664], [1.260675, 1.540825, 4.02707], [4.062175, 1.260675, 3.643585], [1.540825, 4.342325, 4.02707], [4.342325, 4.062175, 3.643585], [-0.280185, 0.0, 5.752992], [3.081685, 2.8015, 5.752992], [0.0, 0.0, 0.0], [2.8015, 2.8015, 0.0], [0.0, 0.0, 3.835328], [2.8015, 2.8015, 3.835328], [2.8015, 0.0, 1.917664], [0.0, 2.8015, 1.917664], [2.8015, 0.0, 5.752992], [0.0, 2.8015, 5.752992]]}, "structure_after_relaxing_A": {"symbols": ["O", "O", "O", "O", "O", "O", "O", "O", "O", "O", "O", "O", "Ta", "Ta", "Ta", "Ta", "Na", "Na", "Na", "Na"], "cell": [[5.603, 0.0, 0.0], [0.0, 5.603, 0.0], [0.0, 0.0, 7.728919]], "positions": [[1.342191, 1.458705, 7.454379], [4.143691, 1.342795, 0.274539], [1.459309, 4.260205, 7.454379], [4.260809, 4.144295, 0.274539], [0.392751, 0.024764, 1.93223], [2.408749, 2.826264, 1.93223], [1.342191, 1.458705, 4.138999], [4.143691, 1.342795, 3.58992], [1.459309, 4.260205, 4.138999], [4.260809, 4.144295, 3.58992], [5.210249, -0.024764, 5.796689], [3.194251, 2.776736, 5.796689], [0.0, -0.0, 0.0], [2.8015, 2.8015, 0.0], [0.0, -0.0, 3.864459], [2.8015, 2.8015, 3.864459], [2.842335, -0.047112, 1.93223], [-0.040835, 2.754388, 1.93223], [2.760665, 0.047112, 5.796689], [0.040835, 2.848612, 5.796689]]}}, {"material": "K₀.₅Ag₀.₅NbO₃", "is_an_ordered_model_of_an_alloy": true, "strains_along_the_cell_vectors_in_the_plane_percent": [0.0, 0.0], "principal_strains_in_the_plane_percent": [0.0, 0.0], "strain_along_the_growth_percent": 0.51, "mean_bonds_A": {"Nb–O": 1.986}, "mean_B_O_B_angles_degrees": {"in the plane": 175.0, "across the plane": 174.5}, "electronic_permittivity_r2scan": 6.21, "share_of_exact_exchange": 0.161, "orbitals_of_the_edges_r2scan": {"valence": {"O 2p": 0.817, "Ag 4d": 0.181}, "conduction": {"Nb 4d": 1.0}}, "gap_eV": {"r²SCAN": 1.863, "HSE06": 2.756, "dielectric-dependent hybrid": 2.758, "that hybrid with spin–orbit coupling": 2.731}, "structure_before_relaxing_A": {"symbols": ["O", "O", "O", "O", "O", "O", "O", "O", "O", "O", "O", "O", "Nb", "Nb", "Nb", "Nb", "K", "Ag", "K", "Ag"], "cell": [[5.603, 0.0, 0.0], [0.0, 5.603, 0.0], [0.0, 0.0, 7.924]], "positions": [[1.260675, 1.540825, -0.198096], [4.062175, 1.260675, 0.198096], [1.540825, 4.342325, -0.198096], [4.342325, 4.062175, 0.198096], [0.280156, 0.0, 1.981], [2.521344, 2.8015, 1.981], [1.260675, 1.540825, 4.160096], [4.062175, 1.260675, 3.763904], [1.540825, 4.342325, 4.160096], [4.342325, 4.062175, 3.763904], [-0.280156, 0.0, 5.943], [3.081656, 2.8015, 5.943], [0.0, 0.0, 0.0], [2.8015, 2.8015, 0.0], [0.0, 0.0, 3.962], [2.8015, 2.8015, 3.962], [2.8015, 0.0, 1.981], [0.0, 2.8015, 1.981], [2.8015, 0.0, 5.943], [0.0, 2.8015, 5.943]]}, "structure_after_relaxing_A": {"symbols": ["O", "O", "O", "O", "O", "O", "O", "O", "O", "O", "O", "O", "Nb", "Nb", "Nb", "Nb", "K", "Ag", "K", "Ag"], "cell": [[5.603, 0.0, 0.0], [0.0, 5.603, 0.0], [0.0, 0.0, 7.964309]], "positions": [[1.358058, 1.443508, 7.86889], [4.159883, 1.35847, 0.001757], [1.443117, 4.24453, 7.962552], [4.244942, 4.159492, 0.095419], [0.054377, 0.077967, 1.991077], [2.720238, 2.749438, 1.991077], [1.358058, 1.443508, 4.077573], [4.159883, 1.35847, 3.980398], [1.443117, 4.24453, 3.983911], [4.244942, 4.159492, 3.886736], [5.548623, -0.077967, 5.973231], [2.882762, 2.853562, 5.973231], [-0.0, -0.0, -0.0], [2.8015, 2.8015, -0.0], [-0.0, -0.0, 3.982154], [2.8015, 2.8015, 3.982154], [2.805236, -0.004388, 1.991077], [0.003071, 2.797601, 1.991077], [2.797764, 0.004388, 5.973231], [-0.003071, 2.805399, 5.973231]]}}], "superlattice": {"thicknesses_A": {"K₀.₅Ag₀.₅NbO₃": 21.9, "NaTaO₃": 25.1}, "atoms_held": [1, 3, 6, 8, 11, 14, 17, 20, 23, 26, 29, 31, 34, 36, 39, 42, 45, 48, 51, 53, 56, 59, 63, 66, 70, 73, 76, 79, 82, 85, 89, 92, 95, 98, 102, 105, 108, 111, 115, 118], "structure_before_relaxing_A": {"symbols": ["O", "O", "O", "O", "O", "O", "O", "O", "O", "O", "O", "O", "O", "O", "O", "O", "O", "O", "O", "O", "O", "O", "O", "O", "O", "O", "O", "O", "O", "O", "O", "O", "O", "Nb", "Nb", "Nb", "Nb", "Nb", "Nb", "Nb", "Nb", "Nb", "Nb", "Nb", "K", "K", "K", "Ag", "Ag", "Ag", "K", "K", "Ag", "Ag", "Ag", "O", "O", "O", "O", "O", "O", "O", "O", "O", "O", "O", "O", "O", "O", "O", "O", "O", "O", "O", "O", "O", "O", "O", "O", "O", "O", "O", "O", "O", "O", "O", "O", "O", "O", "O", "O", "O", "O", "O", "Ta", "Ta", "Ta", "Ta", "Ta", "Ta", "Ta", "Ta", "Ta", "Ta", "Ta", "Ta", "Ta", "Na", "Na", "Na", "Na", "Na", "Na", "Na", "Na", "Na", "Na", "Na", "Na", "Na"], "cell": [[5.603, 0.0, 0.0], [0.0, 5.603, 0.0], [0.0, 0.0, 47.020836]], "positions": [[1.358058, 1.443508, 46.925418], [1.358058, 1.443508, 7.86889], [1.358058, 1.443508, 15.833199], [4.159883, 1.35847, 7.966066], [4.159883, 1.35847, 15.930375], [1.443117, 4.24453, 47.01908], [1.443117, 4.24453, 7.962552], [1.443117, 4.24453, 15.926861], [4.244942, 4.159492, 8.059728], [4.244942, 4.159492, 16.024037], [0.054377, 0.077967, 1.991077], [0.054377, 0.077967, 9.955386], [0.054377, 0.077967, 17.919695], [2.720238, 2.749438, 1.991077], [2.720238, 2.749438, 9.955386], [2.720238, 2.749438, 17.919695], [1.358058, 1.443508, 4.077573], [1.358058, 1.443508, 12.041882], [1.358058, 1.443508, 20.006191], [4.159883, 1.35847, 3.980398], [4.159883, 1.35847, 11.944707], [4.159883, 1.35847, 19.909016], [1.443117, 4.24453, 3.983911], [1.443117, 4.24453, 11.94822], [1.443117, 4.24453, 19.912529], [4.244942, 4.159492, 3.886736], [4.244942, 4.159492, 11.851045], [4.244942, 4.159492, 19.815354], [5.548623, 5.525033, 5.973231], [5.548623, 5.525033, 13.93754], [2.882762, 2.853562, 5.973231], [2.882762, 2.853562, 13.93754], [2.882762, 2.853562, 21.901849], [-0.0, -0.0, 0.0], [-0.0, -0.0, 7.964309], [-0.0, -0.0, 15.928618], [2.8015, 2.8015, 7.964309], [2.8015, 2.8015, 15.928618], [-0.0, -0.0, 3.982154], [-0.0, -0.0, 11.946463], [-0.0, -0.0, 19.910772], [2.8015, 2.8015, 3.982154], [2.8015, 2.8015, 11.946463], [2.8015, 2.8015, 19.910772], [2.805236, 5.598612, 1.991077], [2.805236, 5.598612, 9.955386], [2.805236, 5.598612, 17.919695], [0.003071, 2.797601, 1.991077], [0.003071, 2.797601, 9.955386], [0.003071, 2.797601, 17.919695], [2.797764, 0.004388, 5.973231], [2.797764, 0.004388, 13.93754], [5.599929, 2.805399, 5.973231], [5.599929, 2.805399, 13.93754], [5.599929, 2.805399, 21.901849], [1.342191, 1.458705, 23.55954], [1.342191, 1.458705, 31.288459], [1.342191, 1.458705, 39.017378], [4.143691, 1.342795, 24.108619], [4.143691, 1.342795, 31.837538], [4.143691, 1.342795, 39.566457], [4.143691, 1.342795, 0.274539], [1.459309, 4.260205, 23.55954], [1.459309, 4.260205, 31.288459], [1.459309, 4.260205, 39.017378], [4.260809, 4.144295, 24.108619], [4.260809, 4.144295, 31.837538], [4.260809, 4.144295, 39.566457], [4.260809, 4.144295, 0.274539], [0.392751, 0.024764, 25.76631], [0.392751, 0.024764, 33.495229], [0.392751, 0.024764, 41.224148], [2.408749, 2.826264, 25.76631], [2.408749, 2.826264, 33.495229], [2.408749, 2.826264, 41.224148], [1.342191, 1.458705, 27.973079], [1.342191, 1.458705, 35.701998], [1.342191, 1.458705, 43.430917], [4.143691, 1.342795, 27.424], [4.143691, 1.342795, 35.152919], [4.143691, 1.342795, 42.881838], [1.459309, 4.260205, 27.973079], [1.459309, 4.260205, 35.701998], [1.459309, 4.260205, 43.430917], [4.260809, 4.144295, 27.424], [4.260809, 4.144295, 35.152919], [4.260809, 4.144295, 42.881838], [5.210249, 5.578236, 21.90185], [5.210249, 5.578236, 29.630769], [5.210249, 5.578236, 37.359688], [5.210249, 5.578236, 45.088607], [3.194251, 2.776736, 29.630769], [3.194251, 2.776736, 37.359688], [3.194251, 2.776736, 45.088607], [-0.0, -0.0, 23.83408], [-0.0, -0.0, 31.562999], [-0.0, -0.0, 39.291918], [2.8015, 2.8015, 23.83408], [2.8015, 2.8015, 31.562999], [2.8015, 2.8015, 39.291918], [2.8015, 2.8015, 0.0], [-0.0, -0.0, 27.698539], [-0.0, -0.0, 35.427458], [-0.0, -0.0, 43.156377], [2.8015, 2.8015, 27.698539], [2.8015, 2.8015, 35.427458], [2.8015, 2.8015, 43.156377], [2.842335, 5.555888, 25.76631], [2.842335, 5.555888, 33.495229], [2.842335, 5.555888, 41.224148], [5.562165, 2.754388, 25.76631], [5.562165, 2.754388, 33.495229], [5.562165, 2.754388, 41.224148], [2.760665, 0.047112, 21.90185], [2.760665, 0.047112, 29.630769], [2.760665, 0.047112, 37.359688], [2.760665, 0.047112, 45.088607], [0.040835, 2.848612, 29.630769], [0.040835, 2.848612, 37.359688], [0.040835, 2.848612, 45.088607]]}, "structure_after_relaxing_A": {"symbols": ["O", "O", "O", "O", "O", "O", "O", "O", "O", "O", "O", "O", "O", "O", "O", "O", "O", "O", "O", "O", "O", "O", "O", "O", "O", "O", "O", "O", "O", "O", "O", "O", "O", "Nb", "Nb", "Nb", "Nb", "Nb", "Nb", "Nb", "Nb", "Nb", "Nb", "Nb", "K", "K", "K", "Ag", "Ag", "Ag", "K", "K", "Ag", "Ag", "Ag", "O", "O", "O", "O", "O", "O", "O", "O", "O", "O", "O", "O", "O", "O", "O", "O", "O", "O", "O", "O", "O", "O", "O", "O", "O", "O", "O", "O", "O", "O", "O", "O", "O", "O", "O", "O", "O", "O", "O", "Ta", "Ta", "Ta", "Ta", "Ta", "Ta", "Ta", "Ta", "Ta", "Ta", "Ta", "Ta", "Ta", "Na", "Na", "Na", "Na", "Na", "Na", "Na", "Na", "Na", "Na", "Na", "Na", "Na"], "cell": [[5.603, 0.0, 0.0], [0.0, 5.603, 0.0], [0.0, 0.0, 47.020836]], "positions": [[1.312791, 1.483014, 46.791398], [1.358058, 1.443508, 7.86889], [1.301214, 1.516716, 15.778877], [4.159883, 1.35847, 7.966066], [4.127106, 1.373335, 15.958506], [1.555675, 4.310992, 46.866402], [1.443117, 4.24453, 7.962552], [1.480471, 4.318899, 15.921298], [4.244942, 4.159492, 8.059728], [4.250915, 4.173686, 16.059669], [0.128859, 0.13585, 2.001096], [0.054377, 0.077967, 9.955386], [0.113925, 0.138493, 17.924628], [2.583708, 2.736925, 1.992075], [2.720238, 2.749438, 9.955386], [2.603974, 2.736827, 17.927671], [1.292289, 1.519575, 4.155558], [1.358058, 1.443508, 12.041882], [1.294172, 1.490857, 20.137312], [4.112523, 1.357572, 3.946429], [4.159883, 1.35847, 11.944707], [4.044113, 1.211991, 19.893242], [1.487929, 4.320959, 4.010203], [1.443117, 4.24453, 11.94822], [1.592785, 4.336601, 20.045177], [4.261057, 4.156525, 3.843856], [4.244942, 4.159492, 11.851045], [4.396361, 4.009172, 19.63193], [5.524248, 5.535548, 5.972402], [5.548623, 5.525033, 13.93754], [2.909903, 2.864917, 5.975411], [2.882762, 2.853562, 13.93754], [3.124013, 2.879227, 21.8704], [-0.007298, 0.108146, 0.007105], [0.0, 0.0, 7.964309], [0.013324, -0.105736, 15.941002], [2.8015, 2.8015, 7.964309], [2.788935, 2.702027, 15.926617], [0.00927, -0.122277, 3.978968], [0.0, 0.0, 11.946463], [-0.017688, 0.137652, 19.926771], [2.778905, 2.688044, 3.991612], [2.8015, 2.8015, 11.946463], [2.849042, 2.935977, 19.902766], [2.812297, 5.575555, 1.998507], [2.805236, 5.598612, 9.955386], [2.809641, 5.594851, 17.916084], [0.013619, 2.773364, 2.011477], [0.003071, 2.797601, 9.955386], [0.039585, 2.782358, 17.907937], [2.799889, -0.015756, 5.987669], [2.797764, 0.004388, 13.93754], [5.570634, 2.756259, 5.996172], [5.599929, 2.805399, 13.93754], [5.63167, 2.852078, 21.861092], [1.276604, 1.552421, 23.53905], [1.342191, 1.458705, 31.288459], [1.2972, 1.513777, 39.008923], [4.067681, 1.258511, 24.001063], [4.143691, 1.342795, 31.837538], [4.090529, 1.298718, 39.554126], [4.076584, 1.246621, 0.056449], [1.60313, 4.389962, 23.669018], [1.459309, 4.260205, 31.288459], [1.504093, 4.314789, 39.038901], [4.367458, 4.06867, 24.130954], [4.260809, 4.144295, 31.837538], [4.313732, 4.102986, 39.567423], [4.37982, 4.019246, 0.266669], [0.354928, 0.129805, 25.757144], [0.392751, 0.024764, 33.495229], [0.374689, 0.104392, 41.222162], [2.454791, 2.821887, 25.752977], [2.408749, 2.826264, 33.495229], [2.43503, 2.832815, 41.224076], [1.291101, 1.521228, 27.971438], [1.342191, 1.458705, 35.701998], [1.277049, 1.541484, 43.445144], [4.081667, 1.283439, 27.447382], [4.143691, 1.342795, 35.152919], [4.081214, 1.278177, 42.955214], [1.520501, 4.322732, 27.92239], [1.459309, 4.260205, 35.701998], [1.5522, 4.352488, 43.361523], [4.331577, 4.087787, 27.41397], [4.260809, 4.144295, 35.152919], [4.345363, 4.078569, 42.872271], [5.332886, 5.437151, 21.869577], [5.226221, 5.578097, 29.624559], [5.210249, 5.578236, 37.359688], [5.305282, 5.462905, 45.095001], [3.18609, 2.803384, 29.626541], [3.194251, 2.776736, 37.359688], [3.137145, 2.840407, 45.095682], [0.020756, -0.106977, 23.826733], [0.0, 0.0, 31.562999], [-0.006048, -0.07711, 39.294048], [2.800143, 2.720616, 23.814431], [2.8015, 2.8015, 31.562999], [2.787149, 2.720267, 39.290046], [2.832143, 2.894689, 0.021756], [0.002969, -0.09737, 27.68755], [0.0, 0.0, 35.427458], [-0.051837, -0.037838, 43.142347], [2.791586, 2.698794, 27.693278], [2.8015, 2.8015, 35.427458], [2.732603, 2.784065, 43.172304], [2.834771, 5.413192, 25.746623], [2.842335, 5.555888, 33.495229], [2.808903, 5.46078, 41.235449], [5.57334, 2.602984, 25.761153], [5.562165, 2.754388, 33.495229], [5.540912, 2.64619, 41.226545], [2.795312, 0.074803, 21.871817], [2.774215, -0.011208, 29.629459], [2.760665, 0.047112, 37.359688], [2.76172, 0.103703, 45.09348], [0.024451, 2.800595, 29.639265], [0.040835, 2.848612, 37.359688], [-0.003621, 2.935193, 45.132851]]}}, "run_times": ["r²SCAN relaxation of a strained layer in the DFT code, 4 runs (20 atoms): 39 to 70 s each on 16 vCPUs (AMD EPYC, Intel Xeon).", "r²SCAN bands and permittivity of a strained layer in the DFT code, 2 runs (20 atoms): 62 to 101 s each on 16 vCPUs (Intel Xeon).", "r²SCAN, HSE06, dielectric-dependent hybrid and spin–orbit levels of a strained layer in the DFT code, 2 runs (20 atoms): 111 to 316 s each on 16 vCPUs (AMD EPYC, Intel Xeon).", "r²SCAN relaxation of the superlattice (120 atoms): 254 s on 16 vCPUs (AMD EPYC)."]}